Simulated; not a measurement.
{"formula": "MgTe", "space_group": "F-43m", "property": "point defect", "of": {"defect": "I on Te's site"}, "method": {"name": "r²SCAN+rVV10 supercell at one k-point, searched from several starting structures in PBEsol, corrected for its size, and set against HSE06's band edges", "program": "VASP 6.6.1, with our DFT code for the band edges and the permittivity, and pydefect 0.10.1 for the correction", "known_error": "Twenty donors' levels were 0.15 eV from measured ones on average, but the seven deeper than 0.1 eV were 0.4 off and the worst 1.4; formation energies were 0.5 eV off for Schottky and Frenkel pairs, nearly all in halides, and a like calculation of neutral oxygen vacancies was 0.8 eV off."}, "notes": ["Charges from +1 to −3 were calculated, in a supercell of 54 atoms whose images lie 13.7 Å apart. There, at one mean-value k-point, away from Γ, VASP relaxed 16 defect structures with PBEsol, and then, with r²SCAN+rVV10, the best at each charge that the defect held. A relaxation stops, often at its first step in the second functional, once it is predicted to gain under 4 meV more in the first or 8 meV in the second, and that gain is counted. One that runs out of steps may have up to 50 meV left. The size correction (after Kumagai and Oba) uses a static permittivity of 7.2.", "The remaining notes are on the crystal's structure and ground state.", "The gap in r²SCAN+rVV10 is typically 20 to 30% too narrow, by our tests.", "With spin–orbit coupling a gap in r²SCAN+rVV10 is usually too narrow, so it needn't be nearer the real one than the gap without."], "caution": "Some of these results are doubtful; see the notes after them.", "structure": {"cell": {"a": 6.441}, "sites": [["Mg", "4a", 0, 0, 0], ["Te", "4c", 0.25, 0.25, 0.25]], "relaxed_in": "r²SCAN+rVV10", "starting_structure": "a calculated one from the Open Quantum Materials Database"}, "values": {"host_band_gap_eV": 3.33, "stable_charges": [1, 0, -1], "transition_levels": [{"charges": "+1/0", "above_valence_band_eV": 3.11, "below_conduction_band_eV": 0.22}, {"charges": "0/-1", "above_valence_band_eV": 3.33, "below_conduction_band_eV": 0.0}], "formation_energy_with_fermi_level_at_valence_band_top_eV": {"+1": -1.53, "0": 1.58, "-1": 4.91, "-2": 8.9}, "formation_energy_with_fermi_level_in_mid_gap_eV": 0.14, "growth_for_these_energies": {"favours_the_defect": "most", "chemical_potentials_from_elements_at_0_K_eV": {"I": -1.83, "Te": -2.06}, "in_equilibrium_with": ["elemental Mg", "solid MgI₂ from the Materials Project"]}, "unpaired_electrons": {"+1": 0, "0": 1, "-1": 0}, "capture_of_a_carrier": {"charge_before": 0, "captures": "hole", "zero_phonon_line_eV": 3.11, "relaxation_energy_eV": 0.78, "mean_phonon_energy_meV": 19, "huang_rhys_factor": 40.2, "classical_barrier_to_nonradiative_capture_eV": 1.75, "emission_peak_if_radiative_eV": 2.33, "emission_width_at_300_K_eV": 0.48}}, "ground_state": {"method": "r²SCAN+rVV10", "program": "our DFT code", "energy_above_hull_meV_per_atom": 0, "magnetic_order": "none"}, "notes_on_the_results": {"notes": ["Aligned by the mean electrostatic potential, HSE06's valence-band top lies 0.27 eV below r²SCAN+rVV10's, and its conduction-band bottom 0.02 eV below r²SCAN+rVV10's, whose gap is 3.08 eV with the supercell's settings. These values leave out spin–orbit coupling, which narrows the ground state's gap by 0.26 eV. Unless it is said below, a deep level stays put while those edges move, so its depth changes by that edge's shift.", "At a charge of +1, it has 4 Mg at 3.00 Å, where Te had 4 Mg at 2.79 Å. At a charge of 0, with one unpaired electron and 34% of the atoms' spin on one Mg, it has 3 Mg at 2.90 Å, where Te had 4 Mg at 2.79 Å (of which 1 Mg is now 4.23 Å away), and one Mg atom has moved 1.4 Å away from the defect's site. At a charge of −1, it has 3 Mg at 2.91 Å, where Te had 4 Mg at 2.79 Å (of which 1 Mg is now 4.29 Å away), and one Mg atom has moved 1.4 Å away from the defect's site.", "At a charge of 0 the defect can capture a hole from the valence-band top, which frees 3.11 eV. The atoms then move, by 6.8 amu^½ Å in mass-weighted distance, and give 0.78 eV to phonons, so the emission peaks at 2.33 eV. By the forces that set off that motion, the phonons' mean energy is 19 meV, and so the Huang–Rhys factor is 40. That makes the band 0.29 eV wide at half its height in the cold, and 0.48 eV at 300 K. The two states' parabolas cross 1.7 eV up, which is the classical barrier to capture without light. Any error in HSE06's gap passes into these energies. Stiff modes rule the phonons' mean energy, so the Huang–Rhys factor is a lower bound. In our tests in GaN, this method's emission peaks were 0.15 to 0.9 eV too low.", "At a charge of −3 at least one starting structure didn't settle, or rearranged the whole cell, and is left out.", "These further numbers aren't settled. At a charge of 0 the search for a trapped electron found one that is bound by 0.04 eV, but only 16% of it lies on its leading atom. The distortion that traps the electron costs 0.27 eV, so that its light would peak at 3.02 eV.", "With the Fermi level at the valence-band top, the formation energy is 12.79 eV at a charge of −3. By these runs that charge is never stable, and in a larger cell the defect may not keep it.", "I₂ is taken as no richer than at 1000 K and 1 bar, and all else is at 0 K. With the Fermi level less than 1.53 eV above the valence-band top its energy is below zero, so it would form until it had pushed the Fermi level back.", "The level (0/−1) lies so near the conduction-band bottom that the charge −1 may not be stable. The charge 0 is stable by only 0.11 eV, which is within this method's error, so it may not be stable at all. Only the nearest neighbours are listed, so longer bonds may be left out. HSE06 often makes so wide a gap too narrow, by a few tenths of an eV or, in the widest, by over 2 eV, so levels may lie further from one edge or both than is given, and one just inside the true gap may be missed. The edges' error also passes into the formation energies of charged states, and of those with a shallow or localised carrier."]}, "run_times": {"this_property": ["Our DFT code, r²SCAN single point, 2 runs (2 atoms): 3 s (5×5×5 k-mesh) and 4 s (8×8×8 k-mesh) on 4 vCPUs (Intel Xeon).", "Our DFT code, r²SCAN single point with band energies, 3 runs (2 atoms): from 3 s (5×5×5 k-mesh, bands at 11 k-points) to 6 s (7×7×7 k-mesh, bands at 4 k-points) on 4 vCPUs, summing to 13 s.", "Our DFT code, HSE06 single point (2 atoms, 4×4×4 k-mesh): 6 s on 16 vCPUs (AMD EPYC).", "Our DFT code, r²SCAN DFPT Γ-point phonons, permittivity and Born charges with their ground state (2 atoms, 5×5×5 k-mesh, further k-points of its own for the field's response): 11 s on 4 vCPUs (AMD EPYC).", "pydefect, finite-size charge corrections, 23 runs: 2 to 3 s each on 4 vCPUs, summing to 51 s.", "Its runs, timed or not, include those on the perfect crystal, and any on an element, but not those behind its hull of competing phases."]}}